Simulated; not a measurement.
{"formula": "Cs2TlBiBr6", "space_group": "P2_1/c", "property": "orbital make-up of the electronic states", "method": {"name": "r²SCAN+rVV10, with Löwdin's projections of the states", "program": "our DFT code", "known_error": "In our tests on 61 crystals, our DFT code and VASP agreed within 0.05 eV on a centre and 1 point on a share nine times in ten, but another choice of orbitals often changes a share by 10 to 60% of itself, and typically moves a centre by 0.1 eV, or by 0.3 for an early metal's d and 0.7 for a metal's p."}, "notes": ["Our DFT code projects the states on free atoms' orbitals, made orthogonal by Löwdin's method, and our own script averages over energy, so counts and shares are approximate.", "A shell's centre is the mean energy of the middle 80% of its filled states, over all its element's atoms, and its marks are the means around their 10% and 90% points. Its count includes its share of the bonds, so a formally empty shell has one too.", "Energies are from the valence-band top, and states are counted down to −17 eV. A shell may have gaps between its marks, so its centre is a mean and needn't be a level. Weight in a distant band can pull a mark far out, and the centre too.", "The shares of the highest filled and the lowest empty state are means over any states that are degenerate with them. Those within 0.3 eV can differ, since a flatter band nearby can outweigh that state.", "The rest of the states lies in shells that aren't named, such as most elements' outer s, or in no orbital, as between the atoms. Most metals' empty p shells aren't projected on, so their neighbours' counts and shares take in part of that weight.", "The empty d shell of Cs isn't projected on, so the other atoms' shares take in part of that weight.", "These states are calculated without spin–orbit coupling, which would split Bi 6p, Br 4p, Cs 5p and Tl 6p.", "The remaining notes are on the crystal's structure and ground state.", "Without spin–orbit coupling, the gap in r²SCAN+rVV10 of a compound of Pb, Bi or Po can be far wider than the real one, as it is in PbTe and Bi₂Te₃.", "With spin–orbit coupling a gap in r²SCAN+rVV10 is usually too narrow, so it needn't be nearer the real one than the gap without."], "caution": "The crystal's structure or ground state is in some doubt; see the notes after the results.", "values": {"filled_shells": {"Cs 5p": {"electrons_per_atom": 6.0, "centre_eV": -7.68, "lower_mark_eV": -7.7, "upper_mark_eV": -7.6}, "Tl 6s": {"electrons_per_atom": 1.9, "centre_eV": -4.03, "lower_mark_eV": -5.4, "upper_mark_eV": -0.8}, "Tl 6p": {"electrons_per_atom": 0.9, "centre_eV": null, "lower_mark_eV": null, "upper_mark_eV": -1.9}, "Bi 6s": {"electrons_per_atom": 2.0, "centre_eV": -10.16, "lower_mark_eV": -13.5, "upper_mark_eV": -3.6}, "Bi 6p": {"electrons_per_atom": 2.0, "centre_eV": null, "lower_mark_eV": null, "upper_mark_eV": -3.1}, "Br 4p": {"electrons_per_atom": 5.5, "centre_eV": -2.18, "lower_mark_eV": -3.8, "upper_mark_eV": -1.4}}, "shares_within_0.3_eV_of_the_valence_band_top_percent": {"Br 4p": 65, "Tl 6s": 23, "Bi 6s": 8, "Bi 6p": 2, "Tl 6p": 1, "the rest": 1}, "shares_within_0.3_eV_of_the_conduction_band_bottom_percent": {"Bi 6p": 47, "Tl 6p": 28, "Br 4p": 13, "the rest": 11}, "shares_of_the_highest_filled_state_percent": {"Br 4p": 66, "Tl 6s": 24, "Bi 6s": 9, "the rest": 1}, "shares_of_the_lowest_empty_state_percent": {"Bi 6p": 46, "Tl 6p": 33, "Br 4p": 11, "the rest": 10}}, "structure": {"cell": {"a": 7.766, "b": 8.661, "c": 14.064, "beta": 122.9}, "sites": [["Cs", "4e", 0.2177, 0.0821, 0.7536], ["Tl", "2a", 0, 0, 0], ["Bi", "2d", 0.5, 0, 0.5], ["Br", "4e", 0.1545, 0.173, 0.4634], ["Br", "4e", 0.2929, 0.7115, 0.4633], ["Br", "4e", 0.3362, 0.0097, 0.2626]], "relaxed_in": "r²SCAN+rVV10", "starting_structure": "a calculated one from the Alexandria database"}, "ground_state": {"method": "r²SCAN+rVV10", "program": "our DFT code", "energy_above_hull_meV_per_atom": 18, "magnetic_order": "none"}, "notes_on_the_results": {"notes": ["Part of Tl 6p lies far down, among the s bands, which pull its lower mark down to −14.6 eV, and can pull its centre too, which comes out at −5.20 eV, so neither is given as a value.", "Part of Bi 6p lies far down, among the s bands, which pull its lower mark down to −13.3 eV, and can pull its centre too, which comes out at −4.69 eV, so neither is given as a value.", "The highest energy at which Cs 5p holds most of the states is −7.59 eV, and the next band begins 2.05 eV above that.", "The remaining notes are on the crystal's structure and ground state.", "Learned potentials relaxed some other structures of this formula and put them higher, and DFT didn't calculate them, so one may still be lower."]}, "run_times": {"this_property": ["Our DFT code, r²SCAN+rVV10 single point with density of states (20 atoms, 36 k-points, 245-point k-mesh for the density of states): 71 s on 16 vCPUs (Intel Xeon)."]}}